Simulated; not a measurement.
{"material": "amorphous Zr₉₃La₇ oxide", "nominal_atomic_percent": {"La": 2.36, "O": 66.27, "Zr": 31.37}, "how_its_cells_were_made": "The learned potential PET-MAD-S 1.6 cooled 6 melts of about 100 atoms (starting temperature 3600 to 4200 K) at 79 to 92 K/ps, with its pressure corrected to DFT's, to 45% of their starting temperature, and then to 300 K in a few ps. VASP, in r²SCAN+rVV10 without spin, then relaxed each glass's atoms and volume at 0 K. Springs kept the hot anions from pairing. So fast a quench leaves more disorder than a real glass has, and the composition may really crystallise or unmix.", "cell": "Number 4 of 6. One cell's values scatter about the glass's.", "atoms_in_the_cell": {"La": 4, "O": 66, "Zr": 30}, "structure": {"method": "A learned potential's quench, last relaxed in r²SCAN+rVV10 by our DFT code.", "cubic_cell_side_angstrom": 10.782, "positions_angstrom": {"La": [[2.33, 0.42, 1.04], [5.31, 1.35, 9.84], [2.7, 9.6, 4.41], [6.91, 8.38, 4.76]], "O": [[8.31, 6.65, 2.82], [6.63, 1.88, 5.64], [2.14, 2.12, 2.68], [3.37, 10.33, 9.5], [4.13, 3.71, 4.78], [3.41, 7.6, 3.44], [4.93, 1.11, 7.42], [8.07, 9.02, 9.99], [9.73, 1.67, 9.97], [10.52, 10.44, 7.51], [4.4, 7.96, 8.33], [2.5, 4.77, 2.89], [4.7, 9.32, 5.68], [7.94, 0.18, 3.56], [0.95, 9.79, 2.48], [5.95, 4.46, 7.32], [2.54, 6.09, 8.39], [2.51, 8.8, 0.65], [8.1, 9.67, 6.41], [5.73, 3.52, 10.3], [9.08, 1.76, 6.46], [4.18, 10.03, 2.48], [8.06, 4.24, 4.51], [5.37, 5.92, 9.37], [5.77, 8.08, 0.02], [0.43, 4.34, 10.51], [9.54, 7.01, 0.34], [1.01, 6.92, 10.33], [6.19, 1.96, 3.19], [0.34, 9.99, 10.32], [6.11, 9.96, 8.29], [2.46, 0.46, 6.82], [6.53, 8.89, 2.39], [8.75, 6.86, 5.68], [0.71, 7.64, 5.38], [3.2, 6.11, 5.82], [10.52, 7.23, 7.77], [9.44, 8.69, 4.19], [2.02, 8.95, 7.93], [3.0, 4.18, 0.04], [6.25, 7.02, 6.91], [9.92, 1.09, 1.56], [5.35, 6.48, 2.24], [10.23, 1.89, 4.12], [3.37, 6.57, 0.58], [3.88, 1.09, 4.51], [7.48, 1.9, 8.6], [0.01, 4.19, 2.18], [7.11, 0.48, 0.54], [4.55, 1.38, 1.28], [7.04, 5.59, 0.68], [8.15, 3.32, 2.12], [8.85, 4.09, 9.99], [5.14, 4.18, 2.35], [0.6, 2.1, 7.95], [0.63, 6.89, 2.37], [0.34, 10.31, 5.04], [1.67, 2.64, 5.52], [0.33, 4.65, 7.99], [7.95, 6.52, 9.05], [3.37, 3.71, 7.69], [8.5, 4.43, 7.55], [0.35, 5.13, 4.96], [9.28, 9.3, 1.53], [6.06, 5.85, 4.54], [2.15, 1.75, 9.85]], "Zr": [[7.13, 0.66, 7.07], [0.27, 1.25, 6.04], [1.93, 3.62, 9.08], [4.36, 8.17, 1.68], [6.15, 0.18, 2.24], [1.58, 5.36, 1.08], [10.12, 6.71, 3.97], [7.0, 4.59, 9.18], [7.97, 2.2, 4.22], [4.08, 5.71, 3.91], [4.43, 5.84, 7.47], [9.67, 3.05, 0.87], [4.86, 5.18, 0.49], [9.44, 2.78, 8.27], [9.04, 10.67, 10.73], [9.98, 6.01, 9.38], [3.71, 2.24, 6.16], [1.02, 3.46, 3.77], [4.11, 9.9, 7.49], [9.97, 10.53, 3.24], [10.02, 8.82, 6.36], [1.19, 6.09, 6.68], [1.38, 0.13, 8.69], [7.07, 5.01, 2.72], [6.49, 8.01, 8.86], [4.16, 2.5, 3.05], [7.43, 5.37, 6.12], [2.69, 7.92, 9.52], [0.35, 8.37, 0.98], [7.69, 7.7, 0.96]]}}, "density": {"method": "The volume that VASP's r²SCAN+rVV10 gave after the learned potential's quench.", "known_error": "It was 4% from the measured density (root mean square) in 45 oxide glasses and dense films.", "g_per_cm3": 5.76}, "thermal_conductivity": {"method": "Calculated by the harmonic theory of Allen and Feldman, in r²SCAN+rVV10 without spin, by our plane-wave PAW DFT code. That relaxed the cell's atoms again at its volume, to 0.003 eV/Å, and found its force constants by perturbation theory, at 500 eV and Γ. They were interpolated to 4×4×4 wavevectors, with the long-ranged forces of the Born charges. A mode's diffusivity sums its couplings to the others by the heat flux, and we gave that sum's delta function a Gaussian's standard deviation of 1.1 meV, which is four spacings of the lower half of the modes. The modes have Bose–Einstein statistics, and the structure is frozen at every temperature. Anharmonicity, the long free paths of sound waves, any electrons' heat and a film's interfaces are left out.", "known_error": "It usually reads low, and it failed its check on films. For about 55 bulk oxide glasses at room temperature, it gave a median 0.8 of the measured value, and 0.65 to 1.1 for eight in ten. About a quarter of those were measured as diffusivities, which we multiplied by our own heat capacities. For 19 oxide and nitride films the median was 0.8 too, but that range was 0.5 to 1.6, and it predicted the changes between one laboratory's films no better than assuming none. In–Zn and In–Ga–Zn oxides read 0.45 to 0.75, and no oxide of Hf or Zr could be checked. Other temperatures are nearly unchecked, and the cold values can be much lower still, as Si₃N₄'s was at 100 K.", "at_300_k_w_per_m_k": 1.02, "along_x_y_and_z_at_300_k_w_per_m_k": [0.993, 1.02, 1.05], "by_temperature_w_per_m_k": {"100 K": 0.477, "150 K": 0.691, "200 K": 0.843, "250 K": 0.948, "300 K": 1.02, "400 K": 1.11, "500 K": 1.15, "600 K": 1.18}}, "dielectric_response": {"method": "Perturbation theory in r²SCAN+rVV10 by our DFT code, on a shifted 2×2×2 mesh, with the ions' part from the harmonic modes at Γ. One soft mode can dominate that part in a cell.", "known_error": "These weren't themselves checked against measurements. In 356 oxide cells both constants were a median 2% above those of a method in VASP, whose static constant erred by about 25% against measured oxides. That one was 1.6 to 1.8 times too high for five of nine films with much La or Zr, and only 0.4 to 0.6 of the four highest measured constants, those of Nb₂O₅, SrTa₂O₆, LaLuO₃ and a bismuth borate.", "electronic_dielectric_constant": 4.79, "static_dielectric_constant": 23.8, "mean_born_charges_e": {"La": 4.37, "O": -2.61, "Zr": 5.16}}, "run_times": ["r²SCAN+rVV10 relaxation, perturbation theory with a field and Allen–Feldman sums in our DFT code (100 atoms): 612 s on 16 vCPUs (AMD EPYC)."]}